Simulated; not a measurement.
{"formula": "SrV4O8", "space_group": "C2/m", "property": "band gap", "method": {"name": "HSE06, without phonons or spin–orbit coupling", "program": "dft", "known_error": "In our tests on seven magnetic oxides of Ti or V, HSE06's gap was 0.9 to 2.2 eV wider than the measured one."}, "notes": ["HSE06 can hold up moments and open a false gap in a compound that is really a metal, as many with one d electron or a mixed valence are.", "Coordinates of k are in the reciprocal axes of the conventional cell.", "The remaining notes are on the crystal's structure and ground state.", "r²SCAN+U can choose the wrong magnetic order, or give one to a crystal that really has none."], "caution": "The crystal's structure or ground state is in some doubt; see the notes after the results.", "structure": {"cell": {"a": 10.041, "b": 5.935, "c": 7.797, "beta": 130.36}, "sites": [["Sr", "2a", 0, 0, 0], ["V", "4h", 0, 0.2411, 0.5], ["V", "4i", 0.2768, 0, 0.5356], ["O", "4i", 0.0113, 0, 0.3363], ["O", "4i", 0.5048, 0, 0.6776], ["O", "8j", 0.2409, 0.2434, 0.326]], "relaxed_in": "r²SCAN+U (U = 1 eV on V)", "starting_structure": "a calculated one from the Alexandria database"}, "values": {"band_gap_eV": 1.75, "gap_type": "direct", "valence_top_at": "zone-boundary point k = (1, 0, −1)", "conduction_bottom_at": "zone-boundary point k = (1, 0, −1)", "least_direct_gap_eV": 1.75, "sizes_of_the_largest_moments_within_atomic_spheres_μB": {"V": 1.47}}, "ground_state": {"method": "r²SCAN+U", "program": "dft", "energy_above_hull_meV_per_atom": 86, "band_gap_eV": 0.48, "magnetic_order": "ferromagnetic", "kind_of_order_is_decided_in_this_method": false}, "notes_on_the_results": {"notes": ["Both edges belong to the majority spin.", "The remaining notes are on the crystal's structure and ground state.", "The magnetic order is undecided, since the lowest states are too close to rank with confidence."]}, "run_times": {"this_property": ["HSE06 single point with band energies (13 atoms, 45 k-points, bands at 9 k-points, spin-polarised): 63 s on 16 vCPUs (Intel Xeon)."]}}